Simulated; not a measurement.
{"formula": "Ni12SnGe3", "space_group": "P4/mmm", "property": "plasma frequency and Fermi velocity", "method": {"name": "r²SCAN", "program": "The DFT code and BoltzTraP2 26.3.1", "known_error": "In our tests on 28 metals, its plasma frequencies missed the measured ones by 13% in the median and were mostly too high, most of all in the magnets Fe and FeSn, at 1.7 and 2.6 times the measured."}, "notes": ["BoltzTraP2 interpolated the bands from 128 irreducible k-points. The sums over the Fermi surface are at 300 K, without spin–orbit coupling. The plasma frequency is Drude's, unscreened. All electrons are taken to have one mean free path λ, which isn't calculated. Correlations that make electrons heavier are left out.", "These are the figures of the magnetic order that is given, and can change much with that order."], "caution": "The crystal's structure or ground state is in some doubt; see the notes after the results.", "values": {"plasma_frequency_eV": 1.84, "rms_fermi_velocity_1e5_m_per_s": 1.9, "resistivity_times_mean_free_path_1e-16_ohm_m2": 33.3, "lowest_plasma_frequency_eV": 1.62, "highest_plasma_frequency_eV": 1.94, "resistivity_times_mean_free_path_along_best_axis_1e-16_ohm_m2": 28.2, "resistivity_times_mean_free_path_along_worst_axis_1e-16_ohm_m2": 52.6, "spin_polarisation_of_current_percent": 16}, "structure": {"cell": {"a": 3.579, "c": 14.244}, "sites": [["Ni", "1a", 0, 0, 0], ["Ni", "1b", 0, 0, 0.5], ["Ni", "2g", 0, 0, 0.256], ["Ni", "4i", 0, 0.5, 0.1345], ["Ni", "4i", 0, 0.5, 0.3778], ["Sn", "1c", 0.5, 0.5, 0], ["Ge", "1d", 0.5, 0.5, 0.5], ["Ge", "2h", 0.5, 0.5, 0.2551]], "relaxed_in": "r²SCAN", "starting_structure": "a calculated one from the Alexandria database"}, "ground_state": {"method": "r²SCAN", "program": "dft", "energy_above_hull_meV_per_atom": 8, "magnetic_order": "ferromagnetic", "kind_of_order_is_decided_in_this_method": false}, "notes_on_the_results": {"notes": ["The plasma frequency is 1.94 eV in the ab plane and 1.62 along c, with a root mean square of 1.84.", "The resistivity times λ is 28.2 × 10⁻¹⁶ Ω m² in the ab plane and 52.6 along c, with a harmonic mean of 33.3.", "The mean plasma frequency is 1.40 eV for the majority spin and 1.19 eV for the minority spin, which add in squares. In these sums the two spins have 0.10 and 0.31 states per eV and atom, with root-mean-square velocities of 2.97 and 1.41 × 10⁵ m/s. With one relaxation time, the current's spin polarisation is 16%, in favour of the majority spin.", "The remaining notes are on the crystal's structure and ground state.", "The magnetic order is undecided, since the lowest states are too close to rank with confidence. DFT often gives a metal weak moments that the real one lacks, so this one's may not be real."]}, "run_times": {"this_property": ["r²SCAN single point with band energies, 4 runs (16 atoms, 1,176 k-points, spin-polarised): from 48 s (bands at 56 k-points) to 72 s (bands at 160 k-points) on 16 vCPUs (AMD EPYC), summing to 4.1 min.", "BoltzTraP2, band interpolation and Boltzmann transport, 2 runs (16 atoms, 26 bands): 5 s (56 irreducible k-points) and 6 s (128 irreducible k-points) on 4 vCPUs (AMD EPYC).", "Together these used 67 vCPU-minutes."]}}